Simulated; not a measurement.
{"formula": "CsSbF4", "space_group": "Pbam", "property": "surface energy and band edges", "of": {"face": "(1 1 0)", "termination": "2 F, with SbF3 at 1.13 Å beneath it as cut"}, "method": {"name": "r²SCAN on a slab", "program": "dft"}, "notes": ["The cut isn't flat, but goes round some atoms.", "The cut breaks 10.3 Cs–F (3.03 to 3.27 Å) and 3.4 Sb–F (2.29 Å) bonds per nm², for the two new faces together.", "The slab is bare and stoichiometric. A learned potential (PET-OMat) chose its cut and starting positions, from which r²SCAN relaxed it, with its middle held.", "The values leave out spin–orbit coupling.", "The remaining notes are on the crystal's structure and ground state.", "The gap of a halide in r²SCAN is typically 25 to 35% too narrow, by our tests."], "caution": "Some of these results are doubtful; see the notes after them.", "values": {"surface_energy_J_per_m2": null, "ionisation_energy_eV": null, "electron_affinity_eV": null}, "structure": {"cell": {"a": 9.624, "b": 15.711, "c": 6.342}, "sites": [["Cs", "4g", 0.0913, 0.1156, 0], ["Cs", "4h", 0.1391, 0.7622, 0.5], ["Sb", "4g", 0.0288, 0.3712, 0], ["Sb", "4h", 0.2133, 0.499, 0.5], ["F", "4g", 0.1124, 0.7181, 0], ["F", "4h", 0.1629, 0.0968, 0.5], ["F", "8i", 0.11, 0.2949, 0.2237], ["F", "8i", 0.1238, 0.5856, 0.2441], ["F", "8i", 0.159, 0.9527, 0.2797]], "relaxed_in": "r²SCAN", "starting_structure": "a measured one from the Crystallography Open Database", "slab": {"atoms": 96, "thickness_A": 16.4, "surface_cell": {"a": 6.34, "b": 18.42, "gamma": 90.0}}}, "ground_state": {"method": "r²SCAN", "program": "dft", "energy_above_hull_meV_per_atom": 0, "magnetic_order": "none"}, "notes_on_the_results": {"notes": ["More than 3.5 Å below the face, neighbouring atoms move 0.5 Å against each other as the slab relaxes, so it may no longer be a piece of this crystal. So its figures are unreliable, and none is given as a value."], "on_the_method": {"known_error": "None applies, since it gives no value."}}, "run_times": {"this_property": ["The learned potential PET-OMat, first guess at the structure, which DFT may not use (48 atoms): 10 s on 4 vCPUs (Intel Xeon).", "The learned potential PET-OMat, screening and relaxations of candidate slabs, 4 runs: from 2.3 min (at most 128 atoms, 1 face) to 13 min (at most 200 atoms, 7 faces) on 16 vCPUs, summing to 26 min.", "r²SCAN relaxation in a fixed cell, 6 runs (cell with vacuum): from 2.8 min (48 atoms, 6 k-points, 5 steps) to 93 min (144 atoms, 4 k-points, 8 steps) on 16 vCPUs (AMD EPYC), summing to 2.4 h.", "r²SCAN relaxation in a fixed cell (240 atoms, 4 k-points, cell with vacuum, 10 steps): 3.4 h on 32 vCPUs (Intel Xeon).", "r²SCAN single point, 11 runs: from 18 s (48 atoms, 24 k-points) to 29 min (144 atoms, 4 k-points, cell with vacuum) on 16 vCPUs, summing to 66 min.", "r²SCAN single point (48 atoms, 4 k-points, cell with vacuum): 1.8 min on 4 vCPUs (AMD EPYC).", "r²SCAN single point (240 atoms, 4 k-points, cell with vacuum): 15 min on 32 vCPUs (Intel Xeon).", "r²SCAN single point with band energies, 2 runs (cell with vacuum): 4.3 min (96 atoms, 12 k-points, bands at 14 k-points) and 34 min (144 atoms, 8 k-points, bands at 10 k-points) on 16 vCPUs (AMD EPYC).", "r²SCAN single point with band energies, 2 runs (48 atoms, bands at 1 k-point): 40 s (6 k-points) and 44 s (8 k-points) on 4 vCPUs (Intel Xeon).", "r²SCAN single point with band energies (240 atoms, 4 k-points, bands at 12 k-points, cell with vacuum): 45 min on 32 vCPUs (Intel Xeon).", "HSE06 single point with band energies (48 atoms, 6 k-points, bands at 3 k-points): 5.5 min on 32 vCPUs (AMD EPYC).", "HSE06 single point (48 atoms, 4 k-points, cell with vacuum): 21 min on 16 vCPUs (AMD EPYC).", "HSE06 single point, 2 runs (cell with vacuum): 43 min (96 atoms, 2 k-points) and 1.7 h (144 atoms, 1 k-point) on 32 vCPUs (Intel Xeon).", "Together these used 298 vCPU-hours.", "These runs were for 4 cuts of its faces together."]}}